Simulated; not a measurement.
{"formula": "Ca3SnS4", "space_group": "P4/mmm", "property": "orbital make-up of the electronic states", "method": {"name": "r²SCAN, with Löwdin's projections of the states", "program": "our DFT code", "known_error": "In our tests on 61 crystals, our DFT code and VASP agreed within 0.05 eV on a centre and 1 point on a share nine times in ten, but another choice of orbitals often changes a share by 10 to 60% of itself, and typically moves a centre by 0.1 eV, or by 0.3 for an early metal's d and 0.7 for a metal's p."}, "notes": ["Our DFT code projects the states on free atoms' orbitals, made orthogonal by Löwdin's method, and our own script averages over energy, so counts and shares are approximate.", "A shell's centre is the mean energy of the middle 80% of its filled states, over all its element's atoms, and its marks are the means around their 10% and 90% points. Its count includes its share of the bonds, so a formally empty shell has one too.", "Energies are from the valence-band top, and states are counted down to −17 eV. A shell may have gaps between its marks, so its centre is a mean and needn't be a level. Weight in a distant band can pull a mark far out, and the centre too.", "The shares of the highest filled and the lowest empty state are means over any states that are degenerate with them. Those within 0.3 eV can differ, since a flatter band nearby can outweigh that state.", "The rest of the states lies in shells that aren't named, such as most elements' outer s, or in no orbital, as between the atoms. Most metals' empty p shells aren't projected on, so their neighbours' counts and shares take in part of that weight.", "The empty d shell of Ca is projected on for the shares, and not for the counts.", "The d shell of Ca is wide enough to take in part of the neighbours' states, so its weight in the filled states can be too high.", "These states are calculated without spin–orbit coupling, which would split Sn 5p."], "values": {"filled_shells": {"Sn 5s": {"electrons_per_atom": 1.9, "centre_eV": -6.16, "lower_mark_eV": -9.9, "upper_mark_eV": -1.2}, "Sn 5p": {"electrons_per_atom": 1.7, "centre_eV": null, "lower_mark_eV": null, "upper_mark_eV": -2.3}, "S 3p": {"electrons_per_atom": 5.2, "centre_eV": -3.61, "lower_mark_eV": -5.0, "upper_mark_eV": -2.6}}, "shares_within_0.3_eV_of_the_valence_band_top_percent": {"S 3p": 46, "Sn 5s": 37, "Sn 5p": 7, "Ca 3d": 6, "the rest": 4}, "shares_within_0.3_eV_of_the_conduction_band_bottom_percent": {"Sn 5p": 71, "S 3p": 7, "Sn 5s": 1, "Ca 3d": 1, "the rest": 20}, "shares_of_the_highest_filled_state_percent": {"S 3p": 50, "Sn 5s": 41, "Ca 3d": 7, "the rest": 3}, "shares_of_the_lowest_empty_state_percent": {"Sn 5p": 75, "S 3p": 2, "the rest": 22}}, "structure": {"cell": {"a": 4.05, "c": 11.494}, "sites": [["Ca", "1a", 0, 0, 0], ["Ca", "2h", 0.5, 0.5, 0.2491], ["Sn", "1b", 0, 0, 0.5], ["S", "1c", 0.5, 0.5, 0], ["S", "1d", 0.5, 0.5, 0.5], ["S", "2g", 0, 0, 0.2468]], "relaxed_in": "r²SCAN", "starting_structure": "a calculated one from the Alexandria database"}, "ground_state": {"method": "r²SCAN", "program": "our DFT code", "energy_above_hull_meV_per_atom": 34, "magnetic_order": "none"}, "notes_on_the_results": {"notes": ["Part of Sn 5p lies far down, among the s bands, which pull its lower mark down to −13.6 eV, and can pull its centre too, which comes out at −5.61 eV, so neither is given as a value.", "The remaining notes are on the crystal's structure and ground state.", "At its size, the gap in r²SCAN is typically 20 to 40% too narrow, by our tests, and can be under half the real one."]}, "run_times": {"this_property": ["Our DFT code, r²SCAN single point with density of states, 2 runs (8 atoms, 108 k-points, 980-point k-mesh for the density of states): 8 to 12 s each on 16 vCPUs.", "Of these, the runs added for the analysis of the shells (methods run: r²SCAN) used 2.1 vCPU-minutes.", "Of these, the runs added for the analysis of the band edges (methods run: r²SCAN) used 3.2 vCPU-minutes.", "A calculation may also rest on runs that weren't added for it."]}}